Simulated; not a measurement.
{"formula": "C5H6N4O", "space_group": "P2_1", "property": "electric field gradients and quadrupole couplings", "method": {"name": "r²SCAN+rVV10", "program": "dft", "known_error": "In our tests on 74 crystals, 83 quadrupole couplings of various elements lay typically 10% from the measured ones, and within 25% four times in five, though small ones can be far off."}, "notes": ["The gradients are for atoms at rest. Vzz is the tensor's principal value of largest size. A coupling is the size of eQVzz/h, for the isotope's tabulated quadrupole moment Q (Stone, IAEA, INDC(NDS)-0833, 2021). A site's number counts its element's sites in the structure's order.", "Our tests had no ²H, and no ¹⁴N in a molecule. Where water or a CH₃, NH₃ or NH₄ group turns, a measured coupling is an average, and can be far smaller.", "The remaining notes are on the crystal's structure and ground state.", "In a crystal of molecules, the gap in r²SCAN+rVV10 was typically 35 to 45% narrower than by G₀W₀ in our tests."], "caution": "Some of these results are doubtful; see the notes after them.", "structure": {"cell": {"a": 3.581, "b": 10.426, "c": 14.849, "beta": 93.48}, "sites": [["C", "2a", 0.007, 0, 0.3507], ["C", "2a", 0.1042, 0.8212, 0.4367], ["C", "2a", 0.1345, 0.2496, 0.9344], ["C", "2a", 0.1569, 0.1734, 0.011], ["C", "2a", 0.1631, 0.558, 0.7323], ["C", "2a", 0.1877, 0.0731, 0.4194], ["C", "2a", 0.2681, 0.8947, 0.5062], ["C", "2a", 0.391, 0.0901, 0.8534], ["C", "2a", 0.4138, 0.0134, 0.9311], ["C", "2a", 0.4789, 0.5455, 0.2336], ["H", "2a", 0.0191, 0.3461, 0.9357], ["H", "2a", 0.0578, 0.3182, 0.3035], ["H", "2a", 0.0564, 0.2063, 0.0745], ["H", "2a", 0.0775, 0.7179, 0.4434], ["H", "2a", 0.2288, 0.1753, 0.4105], ["H", "2a", 0.2717, 0.3831, 0.7902], ["H", "2a", 0.3183, 0.2028, 0.7001], ["H", "2a", 0.3669, 0.8531, 0.5702], ["H", "2a", 0.4368, 0.5156, 0.8533], ["H", "2a", 0.4792, 0.8051, 0.8046], ["H", "2a", 0.5049, 0.5846, 0.3678], ["H", "2a", 0.4705, 0.4174, 0.0707], ["O", "2a", 0.1929, 0.4006, 0.3165], ["O", "2a", 0.3664, 0.7193, 0.8176], ["N", "2a", 0.0285, 0.3731, 0.6407], ["N", "2a", 0.1914, 0.6827, 0.7349], ["N", "2a", 0.2516, 0.2087, 0.8557], ["N", "2a", 0.299, 0.0544, 0.0093], ["N", "2a", 0.2937, 0.4794, 0.7981], ["N", "2a", 0.3149, 0.0213, 0.497], ["N", "2a", 0.3152, 0.4338, 0.2321], ["N", "2a", 0.4769, 0.1229, 0.6946]], "relaxed_in": "r²SCAN+rVV10", "starting_structure": "a measured one from the Crystallography Open Database"}, "values": {"sites": {"C1": {"Vzz_1e21_V_per_m2": 2.46, "asymmetry": 0.5}, "C2": {"Vzz_1e21_V_per_m2": 3.0, "asymmetry": 0.64}, "C3": {"Vzz_1e21_V_per_m2": 3.05, "asymmetry": 0.7}, "C4": {"Vzz_1e21_V_per_m2": 3.2, "asymmetry": 0.75}, "C5": {"Vzz_1e21_V_per_m2": 1.83, "asymmetry": 0.88}, "C6": {"Vzz_1e21_V_per_m2": 2.95, "asymmetry": 0.52}, "C7": {"Vzz_1e21_V_per_m2": 3.06, "asymmetry": 0.72}, "C8": {"Vzz_1e21_V_per_m2": 2.48, "asymmetry": 0.48}, "C9": {"Vzz_1e21_V_per_m2": 3.02, "asymmetry": 0.49}, "C10": {"Vzz_1e21_V_per_m2": 1.91, "asymmetry": 0.81}, "H1": {"Vzz_1e21_V_per_m2": 2.67, "asymmetry": 0.07, "isotope": "2H", "quadrupole_coupling_size_MHz": 0.184, "highest_NQR_line_MHz": 0.142}, "H2": {"Vzz_1e21_V_per_m2": 2.64, "asymmetry": 0.24, "isotope": "2H", "quadrupole_coupling_size_MHz": 0.183, "highest_NQR_line_MHz": 0.148}, "H3": {"Vzz_1e21_V_per_m2": 2.67, "asymmetry": 0.08, "isotope": "2H", "quadrupole_coupling_size_MHz": 0.184, "highest_NQR_line_MHz": 0.142}, "H4": {"Vzz_1e21_V_per_m2": 2.75, "asymmetry": 0.07, "isotope": "2H", "quadrupole_coupling_size_MHz": 0.19, "highest_NQR_line_MHz": 0.146}, "H5": {"Vzz_1e21_V_per_m2": 2.82, "asymmetry": 0.07, "isotope": "2H", "quadrupole_coupling_size_MHz": 0.195, "highest_NQR_line_MHz": 0.149}, "H6": {"Vzz_1e21_V_per_m2": 3.35, "asymmetry": 0.17, "isotope": "2H", "quadrupole_coupling_size_MHz": 0.232, "highest_NQR_line_MHz": 0.183}, "H7": {"Vzz_1e21_V_per_m2": 3.39, "asymmetry": 0.17, "isotope": "2H", "quadrupole_coupling_size_MHz": 0.234, "highest_NQR_line_MHz": 0.186}, "H8": {"Vzz_1e21_V_per_m2": 2.72, "asymmetry": 0.06, "isotope": "2H", "quadrupole_coupling_size_MHz": 0.188, "highest_NQR_line_MHz": 0.144}, "H9": {"Vzz_1e21_V_per_m2": 3.43, "asymmetry": 0.16, "isotope": "2H", "quadrupole_coupling_size_MHz": 0.237, "highest_NQR_line_MHz": 0.187}, "H10": {"Vzz_1e21_V_per_m2": 2.48, "asymmetry": 0.26, "isotope": "2H", "quadrupole_coupling_size_MHz": 0.171, "highest_NQR_line_MHz": 0.139}, "H11": {"Vzz_1e21_V_per_m2": 3.36, "asymmetry": 0.16, "isotope": "2H", "quadrupole_coupling_size_MHz": 0.233, "highest_NQR_line_MHz": 0.184}, "H12": {"Vzz_1e21_V_per_m2": 2.82, "asymmetry": 0.07, "isotope": "2H", "quadrupole_coupling_size_MHz": 0.195, "highest_NQR_line_MHz": 0.149}, "O1": {"Vzz_1e21_V_per_m2": 20.4, "asymmetry": 0.68, "isotope": "17O", "quadrupole_coupling_size_MHz": 12.6, "highest_NQR_line_MHz": 3.52}, "O2": {"Vzz_1e21_V_per_m2": 20.5, "asymmetry": 0.69, "isotope": "17O", "quadrupole_coupling_size_MHz": 12.7, "highest_NQR_line_MHz": 3.54}, "N1": {"Vzz_1e21_V_per_m2": -9.91, "asymmetry": 0.39, "Vzz_axis": "at 57° to its shortest bond (to C)", "isotope": "14N", "quadrupole_coupling_size_MHz": 4.9, "highest_NQR_line_MHz": 4.15}, "N2": {"Vzz_1e21_V_per_m2": 10.4, "asymmetry": 0.38, "Vzz_axis": "at 57° to its shortest bond (to C)", "isotope": "14N", "quadrupole_coupling_size_MHz": 5.14, "highest_NQR_line_MHz": 4.34}, "N3": {"Vzz_1e21_V_per_m2": -9.8, "asymmetry": 0.37, "Vzz_axis": "at 58° to its shortest bond (to C)", "isotope": "14N", "quadrupole_coupling_size_MHz": 4.84, "highest_NQR_line_MHz": 4.08}, "N4": {"Vzz_1e21_V_per_m2": -10.1, "asymmetry": 0.46, "Vzz_axis": "at 59° to its shortest bond (to C)", "isotope": "14N", "quadrupole_coupling_size_MHz": 5.01, "highest_NQR_line_MHz": 4.34}, "N5": {"Vzz_1e21_V_per_m2": -7.32, "asymmetry": 0.37, "Vzz_axis": "at 88° to the line to its nearest atom, an H", "isotope": "14N", "quadrupole_coupling_size_MHz": 3.62, "highest_NQR_line_MHz": 3.05}, "N6": {"Vzz_1e21_V_per_m2": -10.0, "asymmetry": 0.46, "Vzz_axis": "at 59° to its shortest bond (to C)", "isotope": "14N", "quadrupole_coupling_size_MHz": 4.94, "highest_NQR_line_MHz": 4.27}, "N7": {"Vzz_1e21_V_per_m2": 10.5, "asymmetry": 0.45, "Vzz_axis": "at 55° to its shortest bond (to C)", "isotope": "14N", "quadrupole_coupling_size_MHz": 5.2, "highest_NQR_line_MHz": 4.48}, "N8": {"Vzz_1e21_V_per_m2": -7.37, "asymmetry": 0.34, "Vzz_axis": "at 82° to the line to its nearest atom, an H", "isotope": "14N", "quadrupole_coupling_size_MHz": 3.64, "highest_NQR_line_MHz": 3.04}}}, "ground_state": {"method": "r²SCAN+rVV10", "program": "dft", "energy_above_hull_meV_per_atom": 293, "magnetic_order": "none"}, "notes_on_the_results": {"notes": ["By Löwdin's projections, N2's p orbital along the axis of Vzz holds 0.91 electrons, and the two across it 1.41 each on average; N4's p orbital along the axis of Vzz holds 1.61 electrons, and the two across it 1.12 each on average; N7's p orbital along the axis of Vzz holds 0.90 electrons, and the two across it 1.41 each on average. These counts move charge from anions to cations, so they compare only between sites with like neighbours, and to about 0.03 electron. In our tests such counts followed large changes of a gradient, but not always those of about 10%.", "Where the asymmetry is near 1, Vzz's sign and axis say little.", "The remaining notes are on the crystal's structure and ground state.", "Its volume ends 8% smaller than in the measured structure from which it began. The calculation leaves out thermal and zero-point expansion.", "Another structure of this formula, a measured one (COD 2239991) in space group P2_1/c, made of separate C₅H₆ON₄ molecules whose atoms are bonded differently, lies 11 meV per atom below the crystal."]}, "run_times": {"this_property": ["r²SCAN+rVV10 single point with electric field gradients (64 atoms, 72 k-points): 50 s on 16 vCPUs (Intel Xeon).", "r²SCAN+rVV10 single point (64 atoms, 72 k-points): 55 s on 16 vCPUs (Intel Xeon).", "Together these used 28 vCPU-minutes."]}}